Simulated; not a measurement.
{"material": "amorphous La₉₀Al₁₀ oxide", "nominal_atomic_percent": {"Al": 4.0, "La": 36.0, "O": 60.0}, "how_its_cells_were_made": "The learned potential PET-MAD-S 1.6 cooled 6 melts of about 100 atoms (starting temperature 3700 to 4100 K) at 82 to 270 K/ps, with its pressure corrected to DFT's, to 45% of their starting temperature, and then to 300 K in a few ps. VASP, in r²SCAN+rVV10 without spin, then relaxed each glass's atoms and volume at 0 K. Springs kept the hot anions from pairing. So fast a quench leaves more disorder than a real glass has, and the composition may really crystallise or unmix.", "cell": "Number 4 of 6. One cell's values scatter about the glass's.", "atoms_in_the_cell": {"Al": 4, "La": 36, "O": 60}, "structure": {"method": "A learned potential's quench, last relaxed in r²SCAN+rVV10 by our DFT code.", "cubic_cell_side_angstrom": 11.894, "positions_angstrom": {"Al": [[9.48, 3.57, 2.7], [1.71, 0.96, 11.18], [4.61, 4.15, 10.8], [4.69, 1.02, 10.51]], "La": [[8.35, 11.82, 5.51], [7.6, 8.49, 6.94], [2.13, 6.76, 10.91], [9.6, 10.17, 2.47], [10.98, 4.09, 9.61], [1.94, 9.55, 8.44], [4.11, 5.78, 2.0], [9.98, 6.35, 4.29], [1.47, 8.02, 2.75], [3.89, 9.91, 0.33], [3.6, 2.07, 1.7], [0.38, 4.06, 1.24], [10.05, 1.29, 0.23], [6.51, 8.43, 2.63], [5.06, 1.56, 5.53], [7.71, 10.54, 10.88], [0.92, 6.57, 6.51], [6.13, 7.39, 10.45], [1.96, 1.39, 7.54], [4.37, 7.2, 5.52], [9.83, 7.03, 0.73], [4.51, 4.56, 7.92], [10.73, 0.05, 8.6], [2.31, 3.95, 4.74], [6.76, 4.16, 4.25], [3.57, 10.42, 4.57], [7.65, 4.17, 11.64], [8.01, 5.22, 7.68], [0.44, 0.77, 3.26], [5.08, 10.59, 8.07], [10.55, 7.86, 9.3], [7.39, 1.75, 8.58], [10.82, 3.1, 6.1], [6.65, 0.61, 2.29], [0.16, 10.14, 11.85], [11.72, 10.0, 5.6]], "O": [[10.73, 2.38, 2.43], [4.98, 0.64, 0.33], [1.91, 8.72, 0.39], [6.26, 9.33, 0.44], [4.02, 8.87, 2.76], [5.98, 5.08, 10.08], [11.79, 2.37, 8.2], [4.82, 3.91, 0.61], [1.77, 2.57, 11.87], [5.75, 6.48, 7.33], [4.55, 3.47, 3.64], [11.74, 9.86, 9.48], [11.39, 6.26, 10.85], [1.01, 7.46, 8.69], [8.61, 3.69, 9.41], [0.84, 1.97, 5.41], [10.56, 5.21, 7.62], [7.09, 1.6, 4.3], [2.97, 5.6, 6.58], [1.78, 5.92, 1.22], [2.13, 11.69, 0.56], [3.01, 0.68, 9.93], [5.8, 6.33, 3.61], [8.92, 0.55, 10.05], [0.12, 4.87, 5.09], [3.45, 2.87, 6.61], [2.35, 8.69, 6.23], [2.73, 6.3, 3.91], [1.71, 2.83, 2.76], [10.22, 5.15, 2.22], [4.33, 7.06, 0.05], [9.64, 9.05, 11.27], [0.05, 0.59, 10.67], [3.78, 9.26, 9.85], [7.65, 6.35, 0.14], [5.95, 0.07, 9.73], [3.62, 11.77, 6.57], [3.22, 4.87, 10.0], [1.36, 10.44, 3.83], [8.76, 7.89, 2.76], [5.51, 9.27, 5.94], [10.43, 11.46, 4.31], [5.1, 2.64, 9.97], [11.32, 8.59, 1.76], [6.51, 0.26, 6.95], [8.27, 6.59, 5.76], [9.14, 3.96, 4.42], [11.7, 7.84, 4.79], [11.17, 11.61, 1.5], [7.91, 3.19, 1.96], [6.78, 9.33, 9.02], [9.26, 1.37, 7.08], [0.73, 11.3, 7.3], [4.38, 0.44, 3.42], [8.38, 11.72, 1.0], [9.55, 10.0, 6.88], [8.38, 7.14, 8.81], [10.17, 3.6, 11.74], [6.42, 3.5, 6.69], [7.4, 10.57, 3.47]]}}, "density": {"method": "The volume that VASP's r²SCAN+rVV10 gave after the learned potential's quench.", "known_error": "It was 4% from the measured density (root mean square) in 45 oxide glasses and dense films.", "g_per_cm3": 5.99}, "thermal_conductivity": {"method": "Calculated by the harmonic theory of Allen and Feldman, in r²SCAN+rVV10 without spin, by our plane-wave PAW DFT code. That relaxed the cell's atoms again at its volume, to 0.003 eV/Å, and found its force constants by perturbation theory, at 500 eV and Γ. They were interpolated to 4×4×4 wavevectors, with the long-ranged forces of the Born charges. A mode's diffusivity sums its couplings to the others by the heat flux, and we gave that sum's delta function a Gaussian's standard deviation of 0.82 meV, which is four spacings of the lower half of the modes. The modes have Bose–Einstein statistics, and the structure is frozen at every temperature. Anharmonicity, the long free paths of sound waves, any electrons' heat and a film's interfaces are left out.", "known_error": "It usually reads low, and it failed its check on films. For about 55 bulk oxide glasses at room temperature, it gave a median 0.8 of the measured value, and 0.65 to 1.1 for eight in ten. About a quarter of those were measured as diffusivities, which we multiplied by our own heat capacities. For 19 oxide and nitride films the median was 0.8 too, but that range was 0.5 to 1.6, and it predicted the changes between one laboratory's films no better than assuming none. In–Zn and In–Ga–Zn oxides read 0.45 to 0.75, and no oxide of Hf or Zr could be checked. Other temperatures are nearly unchecked, and the cold values can be much lower still, as Si₃N₄'s was at 100 K.", "at_300_k_w_per_m_k": 0.706, "along_x_y_and_z_at_300_k_w_per_m_k": [0.747, 0.704, 0.669], "by_temperature_w_per_m_k": {"100 K": 0.425, "150 K": 0.55, "200 K": 0.627, "250 K": 0.675, "300 K": 0.706, "400 K": 0.742, "500 K": 0.76, "600 K": 0.771}}, "dielectric_response": {"method": "Perturbation theory in r²SCAN+rVV10 by our DFT code, on a shifted 2×2×2 mesh, with the ions' part from the harmonic modes at Γ. One soft mode can dominate that part in a cell.", "known_error": "These weren't themselves checked against measurements. In 356 oxide cells both constants were a median 2% above those of a method in VASP, whose static constant erred by about 25% against measured oxides. That one was 1.6 to 1.8 times too high for five of nine films with much La or Zr, and only 0.4 to 0.6 of the four highest measured constants, those of Nb₂O₅, SrTa₂O₆, LaLuO₃ and a bismuth borate.", "electronic_dielectric_constant": 4.16, "static_dielectric_constant": 29.7, "mean_born_charges_e": {"Al": 2.65, "La": 4.03, "O": -2.59}}, "notes_on_the_results": {"remarks": ["1 of the 6 melts showed Bragg peaks at first, and ended amorphous only when cooled again, faster."]}, "run_times": ["r²SCAN+rVV10 relaxation, perturbation theory with a field and Allen–Feldman sums in our DFT code (100 atoms): 834 s on 16 vCPUs (AMD EPYC)."]}